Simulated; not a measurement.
{"formula": "Na3Mn2ScSe6", "space_group": "C2/m", "property": "electric field gradients and quadrupole couplings", "method": {"name": "r²SCAN", "program": "dft", "known_error": "In our tests on 74 crystals, none a known magnet or with a U, 83 quadrupole couplings lay typically 10% from the measured ones, but small ones can be far off, and in four salts with nearly degenerate d orbitals Fe's Mössbauer splittings were mostly 1.6 to 3 times too large."}, "notes": ["The gradients are for atoms at rest. Vzz is the tensor's principal value of largest size. A coupling is the size of eQVzz/h, for the isotope's tabulated quadrupole moment Q (Stone, IAEA, INDC(NDS)-0833, 2021). A site's number counts its element's sites in the structure's order.", "The gradients are those of the magnetic state, whose order, uneven filling of the orbitals or slight distortion can give a site a gradient or an asymmetry that the structure's symmetry forbids. Where it makes a site's atoms differ, the largest is given. An NQR line leaves out the hyperfine field of that order, which would split it.", "The remaining notes are on the crystal's structure and ground state.", "Without a U, r²SCAN can turn an insulating sulfide or selenide with moments into a metal, as r²SCAN did GaV₄S₈ in our tests, though most such metals had no gap in HSE06 either.", "r²SCAN can give a metal moments that are too large, or that the real one lacks, and can choose the wrong order."], "caution": "Some of these results are doubtful; see the notes after them.", "structure": {"cell": {"a": 6.643, "b": 11.501, "c": 7.247, "beta": 107.84}, "sites": [["Na", "2a", 0, 0, 0], ["Na", "4g", 0, 0.3346, 0], ["Mn", "4h", 0, 0.1667, 0.5], ["Sc", "2d", 0, 0.5, 0.5], ["Se", "4i", 0.2283, 0, 0.7122], ["Se", "8j", 0.242, 0.3288, 0.7121]], "relaxed_in": "r²SCAN", "starting_structure": "a calculated one from the Alexandria database"}, "values": {"sites": {"Na1": {"Vzz_1e21_V_per_m2": -0.44, "asymmetry": 0.45, "Vzz_axis": "along c", "isotope": "23Na", "quadrupole_coupling_size_MHz": 1.1, "highest_NQR_line_MHz": 0.569}, "Na2": {"Vzz_1e21_V_per_m2": -0.37, "asymmetry": 0.42, "Vzz_axis": "at 44° to its shortest bond (to Se)", "isotope": "23Na", "quadrupole_coupling_size_MHz": 0.922, "highest_NQR_line_MHz": 0.475}, "Mn": {"Vzz_1e21_V_per_m2": 0.1, "asymmetry": 0.72, "isotope": "55Mn", "quadrupole_coupling_size_MHz": 0.836, "highest_NQR_line_MHz": 0.232}, "Sc": {"Vzz_1e21_V_per_m2": 0.33, "asymmetry": 0.21, "isotope": "45Sc", "quadrupole_coupling_size_MHz": 1.77, "highest_NQR_line_MHz": 0.378}, "Se1": {"Vzz_1e21_V_per_m2": -11.8, "asymmetry": 0.56}, "Se2": {"Vzz_1e21_V_per_m2": -11.9, "asymmetry": 0.69}}}, "ground_state": {"method": "r²SCAN", "program": "dft", "energy_above_hull_meV_per_atom": 20, "magnetic_order": "ferromagnetic"}, "notes_on_the_results": {"notes": ["At Mn, Sc, Se1 and Se2, a coarser mesh of k-points may change the gradient by up to a quarter, or by 0.04 × 10²¹ V/m² where it is small."]}, "run_times": {"this_property": ["r²SCAN single point with electric field gradients, 2 runs (12 atoms, spin-polarised): 83 s (360 k-points) and 2.3 min (800 k-points) on 16 vCPUs (Intel Xeon)."]}}